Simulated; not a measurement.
{"formula": "BaSnSiSe4", "space_group": "P2_1/m", "property": "large polarons", "method": {"name": "r²SCAN+rVV10, by Fröhlich's model and Feynman's solution of it, from the band masses, the Born charges and the vibrations at Γ, with the response to a field in r²SCAN", "program": "dft", "known_error": "In our tests on six simple semiconductors and halides, the electrons' coupling lay within 20% of the value that follows from measurements in five (listed by Devreese, arXiv:cond-mat/0004497) and was half of it in CuCl (whose measured phonon we took from memory), and holes, edges of d or f bands and compounds of Pb, Bi or Po weren't tested."}, "notes": ["The values leave out spin–orbit coupling.", "The remaining notes are on the crystal's structure and ground state.", "The gap in r²SCAN+rVV10 is typically 20 to 30% too narrow, by our tests."], "caution": "Some of these results are doubtful; see the notes after them.", "values": {"electron_frohlich_coupling": null, "electron_polaron_binding_meV": null, "electron_polaron_mass_m_e": null, "hole_frohlich_coupling": null, "hole_polaron_binding_meV": null, "hole_polaron_mass_m_e": null, "mean_longitudinal_polar_phonon_meV": null}, "structure": {"cell": {"a": 6.923, "b": 6.949, "c": 8.796, "beta": 108.84}, "sites": [["Ba", "2e", 0.2273, 0.25, 0.4376], ["Sn", "2e", 0.261, 0.25, 0.9738], ["Si", "2e", 0.7166, 0.25, 0.8062], ["Se", "2e", 0.9061, 0.25, 0.639], ["Se", "2e", 0.9095, 0.25, 0.0704], ["Se", "4f", 0.4918, 0.0087, 0.2456]], "relaxed_in": "r²SCAN+rVV10", "starting_structure": "a calculated one from the Alexandria database"}, "ground_state": {"method": "r²SCAN+rVV10", "program": "dft", "energy_above_hull_meV_per_atom": 28, "magnetic_order": "none"}, "notes_on_the_results": {"notes": ["A vibration at Γ is imaginary, at 36i cm⁻¹, so the crystal would distort. That vibration's kinetic energy is 64% Se and 35% Sn. The model can't be solved with that vibration. ε∞, which doesn't depend on the vibrations, is 6.84."]}, "run_times": {"this_property": ["r²SCAN+rVV10 finite-difference Γ-point phonons with their ground state (14 atoms, 36 k-points): 2.0 min on 16 vCPUs (Intel Xeon).", "r²SCAN DFPT permittivity and Born charges with their ground state (14 atoms, 36 k-points, further k-points of its own for the field's response): 80 s on 16 vCPUs (Intel Xeon).", "r²SCAN+rVV10 single point with band energies, 2 runs (14 atoms, 24 k-points): 25 s (bands at 105 k-points) and 43 s (bands at 392 k-points) on 16 vCPUs (Intel Xeon).", "r²SCAN+rVV10 single point with band energies (14 atoms, 24 k-points, bands at 2 k-points): 14 s on 4 vCPUs (Intel Xeon).", "Together these used 72 vCPU-minutes."]}}